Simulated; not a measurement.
{"formula": "NpMo6Se8", "space_group": "R-3", "property": "relaxed structure and formation energy", "method": {"name": "r²SCAN", "program": "dft", "known_error": "On compounds of Pa to Cm in our tests, with or without rVV10, it missed over 50 measured formation enthalpies by 0.07 to 0.08 eV per atom and 147 volumes by 2.2% on average."}, "notes": ["A learned potential took the relaxation's first steps, and DFT finished it. No distortion of lower symmetry was looked for, except any that an order of spins or orbitals brings, so the crystal may be unstable against one.", "The values with spin–orbit coupling rest on a further run, with no atom moved and the spins started along c. All the others leave it out. With Pa to Cm we haven't tested the coupling's effect on the formation energy against measurement, and it can differ much between functionals and between programs.", "The hull is built from a list of measured and predicted phases of these elements, in the same method. Most of those were relaxed by a learned potential and then loosely by DFT, which in a few left the potential's cell as it was.", "In our tests the cohesive energies of 22 transition metals missed by 0.4 eV per atom on average, and a compound carries its elements' errors in proportion.", "In our tests the cohesive energies of Th to Cm missed by up to 1 eV per atom.", "The states at the Fermi level are averaged over about 0.1 eV.", "A label such as Se1 counts that element's sites, in the structure's order.", "The formation energy is relative to α-Np, bcc Mo and trigonal Se.", "Our list of phases has no other structure of this formula, so none was compared.", "A partly filled 5f shell has several states in r²SCAN, and a calculation can end in one that is up to 0.1 eV per atom above the lowest, with another gap and another ranking of the magnetic orders. In our tests, r²SCAN's volumes for metals with moments on uranium, plutonium or americium ran from 6% too small to 15% too large.", "The moments on neptunium are the spins alone, without the orbital moment, which opposes the spin and is usually as large or larger. The real moments on neptunium, and their order, may be quite different, and in many such metals they vanish.", "Neptunium has no stable isotope, so this crystal is radioactive.", "r²SCAN can give a metal moments that are too large, or that the real one lacks, and can choose the wrong order."], "caution": "Some of these results are doubtful; see the notes after them.", "structure": {"cell": {"a": 9.524, "c": 11.966}, "sites": [["Np", "3a", 0, 0, 0], ["Mo", "18f", 0.016, 0.1686, 0.4075], ["Se", "6c", 0, 0, 0.2406], ["Se", "18f", 0.0036, 0.6283, 0.7493]], "relaxed_in": "r²SCAN", "before_relaxation": {"source": "a calculated one from the Materials Project", "space_group": "R-3", "cell": {"a": 9.511, "c": 11.935}, "sites": [["Np", "3a", 0, 0, 0], ["Mo", "18f", 0.0181, 0.1723, 0.4061], ["Se", "6c", 0, 0, 0.2389], ["Se", "18f", 0.0084, 0.6283, 0.7497]]}}, "values": {"formation_energy_eV_per_atom": -0.824, "energy_above_hull_meV_per_atom": 0, "cohesive_energy_eV_per_atom": 4.71, "band_gap_eV": 0.0, "states_at_fermi_level_per_eV_per_atom": 0.55, "unenhanced_sommerfeld_coefficient_mJ_per_K2_per_mol_of_atoms": 1.3, "density_g_per_cm3": 7.66, "volume_Å3_per_atom": 20.89, "magnetic_order": "antiferromagnetic", "kind_of_order_is_decided_in_this_method": false, "net_moment_μB_per_formula_unit": 0.0, "formation_energy_with_spin_orbit_eV_per_atom": -0.806, "band_gap_with_spin_orbit_eV": 0.0, "states_at_fermi_level_with_spin_orbit_per_eV_per_atom": 0.51, "dimensions_of_bonding": 3, "is_polar": false, "nearest_neighbours_Å": {"Mo–Se": 2.52, "Np–Se": 2.88}, "neighbours": {"Np": "8 Se (2 at 2.88 and 6 at 3.13 Å) [NpSe₈ cube]", "Mo": "5 Se at 2.52 to 2.77 Å and 4 Mo (2 at 2.66 and 2 at 2.69 Å)", "Se1": "3 Mo at 2.52 Å and 1 Np at 2.88 Å", "Se2": "4 Mo at 2.58 to 2.77 Å and 1 Np at 3.13 Å"}, "lowest_mixture_of_other_formulas": [{"formula": "MoSe2", "space_group": "R3m", "share_of_atoms": 0.65, "formation_energy_eV_per_atom": -0.749, "structure_is_from": "the Materials Project"}, {"formula": "Mo", "share_of_atoms": 0.183}, {"formula": "Np2Se3", "space_group": "Pnma", "share_of_atoms": 0.167, "formation_energy_eV_per_atom": -1.964, "structure_is_by_analogy": true}], "energy_above_that_mixture_meV_per_atom": -10}, "notes_on_the_results": {"notes": ["Through its 8 Se, Np shares edges with 6 Mo, and corners with 18 Mo. Through its 5 Se, Mo shares edges with 1 Np and 5 Mo, and corners with 3 Np and 4 Mo (Mo–Se–Mo 122 to 133°).", "The relaxed crystal is itself among the listed phases, one from the Materials Project, and the Materials Project or the COD lists a sample in its space group.", "The magnetic order is undecided, since the states that were compared may fill their orbitals differently.", "Its Fermi level lies about 0.2 eV below a gap of about 0.9 eV, with 2 holes between them for every 30 atoms. DFT can miss strong correlation in the 5f bands of neptunium, so the real states at the Fermi level may be quite different."]}, "run_times": {"relaxation_and_ground_state": ["r²SCAN single point, 2 runs (15 atoms, spin-polarised): 93 s (54 k-points, light settings) and 97 s (32 k-points) on 4 vCPUs (AMD EPYC).", "r²SCAN single point, 12 runs (spin-polarised): from 46 s (15 atoms, 54 k-points, light settings) to 8.8 min (15 atoms, 320 k-points) on 16 vCPUs (AMD EPYC), summing to 33 min.", "r²SCAN single point (30 atoms, 144 k-points, spin-polarised): 53 min on 32 vCPUs (Intel Xeon).", "r²SCAN relaxation, 4 runs (spin-polarised): from 2.2 min (15 atoms, 128 k-points, 5 steps) to 46 min (15 atoms, 128 k-points, 13 steps) on 16 vCPUs, summing to 85 min.", "r²SCAN single point, with its SCF unconverged (30 atoms, 144 k-points, spin-polarised): 15 min on 16 vCPUs (AMD EPYC).", "r²SCAN single point with band energies, with its SCF unconverged, 2 runs (30 atoms, 144 k-points, bands at 218 k-points, spin-polarised): 18 to 27 min each on 16 vCPUs (AMD EPYC).", "r²SCAN single point with band energies (30 atoms, 144 k-points, bands at 218 k-points, spin-polarised): 27 min on 32 vCPUs (AMD EPYC).", "r²SCAN single point with density of states (30 atoms, 36 k-points, 288-point k-mesh for the density of states, spin-polarised): 25 min on 16 vCPUs (AMD EPYC).", "r²SCAN+SOC single point with density of states, with its SCF unconverged (30 atoms, 36 k-points, 288-point k-mesh for the density of states): 89 min on 16 vCPUs (AMD EPYC).", "r²SCAN+SOC single point with density of states (30 atoms, 36 k-points, 288-point k-mesh for the density of states): 2.2 h on 32 vCPUs (Intel Xeon).", "Together these used 191 vCPU-hours."]}}